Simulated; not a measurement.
{"formula": "Rb3Bi2SbTe6", "space_group": "C2/m", "property": "band gap", "method": {"name": "HSE06, without phonons or spin–orbit coupling, but for the values that name the coupling", "program": "dft", "known_error": "In our tests on 56 compounds of Tl, Pb or Bi, HSE06 without spin–orbit coupling missed the measured gap by 0.5 eV on average, and was usually too wide."}, "notes": ["HSE06's band edges were sought on its k-mesh, at points where the ground state's bands lie at or near their edges, and where its own levels pointed to a narrower gap. So a place that symmetry doesn't fix is usually taken from those bands, and is only rough.", "The change that spin–orbit coupling makes to the gap is from HSE06 made self-consistent with it.", "The gap with the coupling is the one to compare with measurement.", "In our tests on 16 gaps under 4 eV, HSE06 with the coupling was 0.2 eV narrower than measured on average, and it can be 1 eV narrower in an ionic crystal.", "Coordinates of k are in the reciprocal axes of the conventional cell.", "The remaining notes are on the crystal's structure and ground state.", "The ground state's two gaps alone don't show whether spin–orbit coupling has inverted the bands."], "values": {"band_gap_eV": 1.37, "gap_type": "indirect", "valence_top_at": "near k = (0, 0.67, 0.5)", "conduction_bottom_at": "zone-boundary point k = (0, 0, 0.5)", "least_direct_gap_eV": 1.52, "least_direct_gap_at": "zone-boundary point k = (0, 0, 0.5)", "band_gap_with_spin_orbit_eV": 0.8, "least_direct_gap_with_spin_orbit_eV": 0.97}, "structure": {"cell": {"a": 7.844, "b": 13.586, "c": 8.902, "beta": 107.08}, "sites": [["Rb", "2a", 0, 0, 0], ["Rb", "4g", 0, 0.3314, 0], ["Bi", "4h", 0, 0.1664, 0.5], ["Sb", "2d", 0, 0.5, 0.5], ["Te", "4i", 0.2407, 0, 0.7046], ["Te", "8j", 0.2317, 0.3361, 0.7037]], "relaxed_in": "r²SCAN+rVV10", "starting_structure": "a calculated one from the Alexandria database"}, "ground_state": {"method": "r²SCAN+rVV10", "program": "dft", "energy_above_hull_meV_per_atom": 1, "band_gap_eV": 1.15, "band_gap_with_spin_orbit_eV": 0.65, "magnetic_order": "none"}, "run_times": {"this_property": ["HSE06 single point with band energies (12 atoms, 36 k-points, bands at 5 k-points): 31 s on 32 vCPUs (Intel Xeon).", "HSE06 single point with band energies, 2 runs (12 atoms): 33 s (12 k-points, bands at 6 k-points) and 40 s (3×3×3 k-mesh, bands at 7 k-points) on 16 vCPUs (Intel Xeon).", "HSE06+SOC single point with band energies (12 atoms, 3×3×3 k-mesh, bands at 3 k-points): 2.9 min on 32 vCPUs (Intel Xeon).", "Together these used 2.2 vCPU-hours."]}}